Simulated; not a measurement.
{"formula": "CsHoS2", "space_group": "P6_3/mmc", "property": "dielectric response", "method": {"name": "r²SCAN perturbation theory for the field, and r²SCAN+rVV10 finite displacements for the vibrations, at 0 K", "program": "our DFT code", "known_error": "In our tests against measurements, in r²SCAN, electronic permittivities of main-group and closed-shell compounds were typically 4% too high (65 crystals), and static ones under 20 were 4% off (85, mostly measured at room temperature), but no tested crystal had 4f in the core without being an oxide."}, "notes": ["The indices and the reflectance, at normal incidence, hold well below the gap and above the vibrations, and the polarisability is by Clausius and Mossotti's relation. A single permittivity is a mean over directions, and the single index and the reflectance follow from the mean electronic permittivity. The principal indices are listed lowest first, and the birefringence is their spread.", "Tensors have x along a and y in the plane of a and b, and a Born tensor is that of the atom at its site's listed position, with a row for each direction of the field.", "The listed frequencies are harmonic, at Γ and transverse, with each degenerate set given once. Stability away from Γ wasn't calculated.", "The remaining notes are on the crystal's structure and ground state.", "Ho is calculated as trivalent, with its 4f electrons held in the core, so their moment and levels are left out. Its PAW file is pslibrary's, regenerated with an added f projector that was set by agreement with VASP.", "The gap in r²SCAN+rVV10 is usually too narrow, but the 4f levels that are left out, above all Pr's and Tb's, can really lie inside a wide gap, and make the real one narrower still."], "values": {"static_permittivity": 11.3, "electronic_permittivity": 4.68, "ionic_permittivity": 6.61, "refractive_index": 2.16, "principal_refractive_indices": [2.084, 2.202, 2.202], "birefringence": 0.118, "reflectance_below_the_gap": 0.135, "electronic_polarisability_Å3_per_formula_unit": 14.8, "static_permittivity_tensor": [[12.6, 0, 0], [0, 12.6, 0], [0, 0, 8.66]], "electronic_permittivity_tensor": [[4.85, 0, 0], [0, 4.85, 0], [0, 0, 4.34]], "born_charges_e": [{"site": "Cs", "mean": 1.41, "tensor": [[1.05, 0, 0], [0, 1.05, 0], [0, 0, 2.13]]}, {"site": "Ho", "mean": 3.53, "tensor": [[4.24, 0, 0], [0, 4.24, 0], [0, 0, 2.09]]}, {"site": "S", "mean": -2.47, "tensor": [[-2.64, 0, 0], [0, -2.64, 0], [0, 0, -2.11]]}], "infrared_active_frequencies_cm-1": [62, 109, 177, 238], "permittivity_that_each_adds": [0.0, 0.72, 5.17, 0.72], "other_optical_frequencies_cm-1": [38, 50, 75, 93, 175, 216, 217, 282, 286, 292], "highest_polar_longitudinal_frequency_cm-1": 295}, "structure": {"cell": {"a": 4.032, "c": 15.997}, "sites": [["Cs", "2c", "1/3", "2/3", 0.25], ["Ho", "2a", 0, 0, 0], ["S", "4f", "1/3", "2/3", 0.5913]], "relaxed_in": "r²SCAN+rVV10", "starting_structure": "a calculated one from the Materials Project"}, "ground_state": {"method": "r²SCAN+rVV10", "program": "our DFT code", "energy_above_hull_meV_per_atom": 0, "magnetic_order_without_4f_moments": "none"}, "notes_on_the_results": {"notes": ["Of the 6.61 that the ions add to the mean permittivity, 5.17 comes from the vibration at 177 cm⁻¹ (kinetic energy 79% S and 20% Ho), 0.72 from that at 238 cm⁻¹ (71% S and 29% Ho) and 0.72 from that at 109 cm⁻¹ (63% Cs, 25% Ho and 11% S). The polar vibrations' mean frequency, weighted by what each adds and taken over inverse squares, is 166 cm⁻¹.", "The lowest optical vibration's kinetic energy is 79% Ho and 21% S, and the highest one's 79% S and 21% Ho.", "The structure's symmetry forbids piezoelectricity."]}, "run_times": {"this_property": ["Our DFT code, r²SCAN+rVV10 finite-difference Γ-point phonons with their ground state (8 atoms, 72 k-points): 63 s on 16 vCPUs (AMD EPYC).", "Our DFT code, r²SCAN DFPT permittivity and Born charges with their ground state (8 atoms, 72 k-points, 128-point k-mesh for the field's response in a reduced basis, 200-point k-mesh for the sum of the electric susceptibility): 3.7 min on 4 vCPUs (Intel Xeon).", "Together these used 31 vCPU-minutes."]}}